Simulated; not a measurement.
{"title": "A matched pair for the selective deposition of Ru: Ru(tmm)(CO)₃, with no inhibitor, on Cl-covered Cu and on SiO₂", "precursor": "Ru(tmm)(CO)₃ [tricarbonyl(trimethylenemethane)ruthenium]", "co-reactant": "H₂ [hydrogen]", "series": ["Selective deposition: Ru(tmm)(CO)₃ [tricarbonyl(trimethylenemethane)ruthenium], with no inhibitor, on two surfaces. The first is each member in turn, and the second is amorphous SiO₂ with 4.1 OH per nm²", "Selective deposition: each precursor, with no inhibitor, on two surfaces. The first is Cu(100), with half a layer of Cl in fourfold hollows (c(2×2)), and the second is amorphous SiO₂ with 4.1 OH per nm²"], "method": "Plane-wave PAW DFT, on periodic slabs. Learned potentials quenched any glass and proposed the poses and paths, and r²SCAN+rVV10 refined the lowest, so it gives the structures, bond lengths and charges. The other functionals' energies are single points on those structures, with hybrids only where the slab has a gap. A lower pose or path may exist, and only a few sorts of first reaction were searched.", "known_errors": "Such calculations failed our test of whether they predict a measured selectivity. A kinetic rule, which we fixed beforehand, turned their energies into a call of growth on one surface, on the other, or with no selectivity. It was right for 22 of 50 published cases (44%), where always saying “no selectivity” is right for 25. Of the 25 selective cases it got 6 and had 3 backwards, and it called 9 of the other 25 selective. Where all the functionals agreed it was right for 19 of 38. On 24 further cases it got 11, as does that same guess. This tests the slabs, the energies and that rule together, and says nothing of any one energy's accuracy. The simpler comparisons of rates that are given here weren't tested themselves, and neither they nor the methods' agreement should be read as a forecast of whether or where a film grows. Each surface is one small, ideal patch, which is taken to stay as it is. A rate is that of the most reactive site that was found, however scarce, so a face with few such sites can seem as reactive as one with many. Steps, grain boundaries, dirt, later reactions, the precursor's decomposition in the gas and the growth of nuclei are left out, so a ratio of first steps' rates isn't a film's selectivity. This method's transition states missed our check against measurements: r²SCAN+rVV10 put 18 of 19, mostly of small molecules on silicon and metals, lower against the gas than experiments do, and was off by 0.38 eV on average (76% of their mean size, or 3.7 decades in a rate at 250 °C), and rev-vdW-DF2 by 0.30 eV (59%). A second check judged r²SCAN+rVV10's mean errors by pass marks that we fixed beforehand. Its measurements are mostly of small molecules, and its desorptions mostly of weakly bound ones, near 200 K. The 55 free-energy barriers to desorption from metals were 22% off, mostly too high, which passes, but is no better than guessing one value for all (rev-vdW-DF2 was 30% off, mostly too low, and misses). Without Au and Ag r²SCAN+rVV10's error is 32%, which would miss. The 31 on bare oxides and graphite were 18% off, which passes (rev-vdW-DF2 was 29% off, and misses). The 20 prefactors of desorption were 1.5 decades off, mostly too high, which only just passes, but is no better than guessing one value for all. The 16 free-energy barriers to a first reaction on metals were 26% off, mostly too low, which misses (rev-vdW-DF2 was 26% off, mostly too low, and misses). The 14 free-energy barriers to a layer's decomposition on metals were 51% off, mostly too high, which misses, and is no better than guessing one value for all (rev-vdW-DF2 was 50% off, and misses). The worst was four times too high, in a perfect layer that left its fragments no free site, and 3 more layers gave no value. The 10 chances that a precursor reacts at a collision were 4.2 decades off, too high in 8, which misses, and is no better than guessing one value for all (rev-vdW-DF2 was 4.0 decades off, too high in 8, and misses). About half of those references are our estimates from the dose that saturates a face, whereas the calculation is for its best site. The 12 chances that H₂ or CH₄ reacts at a collision with a metal were 1.6 decades off, too high in 12, which passes (rev-vdW-DF2 was 1.0 decades off, too high in 10, and passes). The 43 full layers' densities were 27% off, which misses. On metals the outcome was right for 42 of 43 molecules that react on heating, and 18 of 27 that leave whole, which misses. Another 5 of its slowest cases hadn't ended. No rate was checked for a precursor of Mo, Ru or Hf, on a native oxide, or for any precursor on a layer. The SiO₂ slab isn't in its lowest form. The values here count from the slab as it was prepared, unless they say otherwise.", "definitions": "Energies are electronic ones, in eV, with no zero-point term. A binding energy, a top and a reaction energy count from the surface and the molecule apart, and are negative where they lie lower. A reaction's top is its highest saddle, or what stands in for one, and its products may lie higher still. Its barrier is that top above the whole molecule's bound state, as it's given. No barrier was searched between that state and the gas or a path's start, so the desorption barrier is taken as the binding's size. A reaction's values are those of the site where its path was followed, and its product may lie lower at another. A table of the fastest reaction's rates takes each method's own fastest at each temperature. A star marks what is bound to the surface, and ·H a molecule or ligand that has taken up a hydrogen.", "rates": {"about": "Rates are by transition-state theory, from each named method's energies on r²SCAN+rVV10's structures, with a value for each temperature. The spread is the range of the methods' logarithms. rev-vdW-DF2 and optB88-vdW are close kin, so their agreement shows little. Gases are ideal, with their translation, rigid rotation, symmetry number and spin. Calculated vibrations are r²SCAN+rVV10's harmonic ones, of the whole molecule and of the surface's light atoms that it engages. A small imaginary one counts as real, and any under 50 cm⁻¹ is raised to that. Estimated vibrations come from a rule of ours, which turns a gas's rigid motions into soft vibrations and is fitted to calculated ones, so their prefactors are only typical ones. On 919 calculated states, most of them outside that fit, it misses the free energy's thermal part by 12% on average (about 13-fold in a rate at 280 °C), and by far more with bulky ligands, so it's shifted to match a like calculated state where there is one. Where H₂ meets a precursor's fragment, the estimate for a top or an added product is instead the median of the like calculated ones, which misses those by 7% on average. Every site is taken to cover 0.2 nm², to match the calculated one, to ignore its neighbours and to trap each molecule that strikes it while it's empty. Desorption follows from that by detailed balance. “At once” marks a constant over kT/h, about 10¹³ s⁻¹, where this theory fails and no spread is given. A reaction's rate is how fast an unreacted site is converted for good, if that were its only reaction. A product can fall back until its by-product leaves, or until a further step uses it up, which is assumed to take a second. Only the time that a site spends unreacted is counted, so a rate can exceed that step's. An H atom that splits off an arriving molecule on a metal is assumed not to return. The rate includes the wait for a molecule, so it can't exceed the collisions, and methods that all reach that limit may still differ on the barrier. Tunnelling, other conformers and a weakly bound molecule's free gliding are left out, so the spread isn't the whole error. These are single steps on an ideal face, and not rates of growth.", "celsius": [150, 250, 350], "pressures_Pa": {"precursor": 10, "co-reactant": 100}}, "surfaces": {"Cl-covered Cu": {"is": "Cu(100), with half a layer of Cl in fourfold hollows (c(2×2))", "work_function_eV": {"r²SCAN+rVV10": 5.36}}, "SiO₂": {"is": "amorphous SiO₂ with 4.1 OH per nm²", "note": "This is one patch of 1.5 nm² of one glass, whose sites differ from each other and from other patches'. It has strained small rings, and hollows about 5 Å deep.", "its_form_here": "These are the values of another form of the surface, 0.02 eV below the prepared one in r²SCAN+rVV10, to which it relaxed once a molecule was taken off.", "slab's_band_edges_from_the_vacuum_eV": {"r²SCAN+rVV10": {"highest_filled": -7.92, "lowest_empty": -1.73}, "HSE06-D3(BJ)": {"highest_filled": -8.86, "lowest_empty": -1.55}}}}, "precursor_on_the_clean_surfaces": {"Cl-covered Cu": {"whole_molecule": {"held_by": "no bond or hydrogen bond, going by distances", "shortest_distances_Å": {"its C to the face's Cl": 3.37}, "bader_charge_of_the_bound_molecule_e": -0.01, "binding_energy_eV": {"r²SCAN+rVV10": -0.47, "rev-vdW-DF2": -0.38, "optB88-vdW": -0.56, "spread": "0.18 eV (38%)"}, "vibrations": "calculated", "desorption": {"log10_rate_constant_per_second": {"r²SCAN+rVV10": [12.5, "at once", "at once"], "rev-vdW-DF2": ["at once", "at once", "at once"], "optB88-vdW": [11.5, 12.5, "at once"]}}}, "fastest_reaction_by_r²SCAN+rVV10_at_250_C": {"equation": "Ru(tmm)(CO)₃ → Ru(tmm)(CO)₂* + CO*, and then CO leaves to the gas", "doubts": ["Some of these results are doubtful; see the notes after them."], "sort": "scission of its Ru–CO bond", "lengths_at_its_top_Å": {"Ru–C, parting": 2.95}, "barrier_eV": {"r²SCAN+rVV10": 2.17, "rev-vdW-DF2": 2.0, "optB88-vdW": 1.79, "spread": "0.38 eV (18%)"}, "top_eV": {"r²SCAN+rVV10": 1.71, "rev-vdW-DF2": 1.62, "optB88-vdW": 1.23, "spread": "0.48 eV (28%)"}, "reaction_energy_with_the_by_product_in_the_gas_eV": {"r²SCAN+rVV10": 1.74, "rev-vdW-DF2": 1.54, "optB88-vdW": 1.14, "spread": "0.60 eV (34%)"}, "desorption_barrier_of_the_by_product_eV": {"r²SCAN+rVV10": 0.83, "rev-vdW-DF2": 0.7, "optB88-vdW": 0.7, "spread": "0.13 eV (16%)"}, "vibrations": "calculated", "log10_prefactor_per_second_at_250_C": 13.1, "notes_on_the_results": {"doubts": ["A stretch of its way has no located saddle, and a higher one may lie there.", "Its by-product was taken away and the rest relaxed. A short scan of any bond that held it met nothing harder than the reaction itself, but no saddle was searched for, so the rate is an upper limit.", "Its reaction energy is that of a lower form of the product, to which no way was calculated."]}}, "log10_rate_of_the_fastest_reaction_per_site_per_second": {"r²SCAN+rVV10": [-21.0, -17.0, -14.2], "rev-vdW-DF2": [-20.0, -16.1, -13.5], "optB88-vdW": [-15.3, -12.4, -10.3], "spread": [5.7, 3.9]}, "other_reactions": [{"equation": "Ru(tmm)(CO)₃ → C₇H₅O₃Ru* + H*, by C–H scission, on the face's metal atoms", "doubts": ["Some of these results are doubtful; see the notes after them."], "r²SCAN+rVV10": {"top_eV": 2.35, "reaction_energy_eV": 2.06}, "notes_on_the_results": {"doubts": ["A stretch of its way has no located saddle, and a higher one may lie there."]}}]}, "SiO₂": {"cell": "1.45 nm², 101 atoms before the gas, 1×1 k-points and 540 eV", "whole_molecule": {"held_by": "1 hydrogen bond between its O and the face's H", "shortest_distances_Å": {"its O to the face's H": 2.04}, "bader_charge_of_the_bound_molecule_e": 0.04, "binding_energy_eV": {"rev-vdW-DF2": -0.73, "optB88-vdW": -1.06, "HSE06-D3(BJ)": -0.93, "ωB97M-V": -0.89}, "vibrations": "calculated", "desorption": {"log10_prefactor_per_second_at_250_C": 17.6, "log10_rate_constant_per_second": {"r²SCAN+rVV10": [8.8, 10.5, 11.6], "rev-vdW-DF2": [10.3, 11.7, 12.7], "optB88-vdW": [6.3, 8.5, 9.9], "HSE06-D3(BJ)": [7.9, 9.8, 11.0], "ωB97M-V": [8.4, 10.2, 11.4], "spread": [4.0, 3.2, 2.8]}}}, "fastest_reaction_by_r²SCAN+rVV10_at_250_C": {"equation": "O–H* + Ru(tmm)(CO)₃ → O–Ru(CO)₃(tmm·H)*", "doubts": ["Some of these results are doubtful; see the notes after them."], "sort": "addition of the face's O–H to its tmm ligand and its Ru", "lengths_at_its_top_Å": {"O–H, parting": 1.51, "H–C, forming": 1.3, "Ru–O, forming": 3.41}, "bader_charge_of_the_gas's_atoms_at_its_end_e": 0.73, "barrier_eV": {"r²SCAN+rVV10": 1.03, "rev-vdW-DF2": 0.96, "optB88-vdW": 0.96, "HSE06-D3(BJ)": 1.05, "ωB97M-V": 1.02, "spread": "0.09 eV (9%)"}, "top_eV": {"r²SCAN+rVV10": 0.17, "rev-vdW-DF2": 0.24, "optB88-vdW": -0.1, "HSE06-D3(BJ)": 0.12, "ωB97M-V": 0.13, "spread": "0.34 eV (200%)"}, "reaction_energy_eV": {"r²SCAN+rVV10": -1.23, "rev-vdW-DF2": -1.05, "optB88-vdW": -1.39, "HSE06-D3(BJ)": -1.19, "ωB97M-V": -1.33, "spread": "0.34 eV (28%)"}, "vibrations": "calculated", "log10_prefactor_per_second_at_250_C": 12.0, "notes_on_the_results": {"doubts": ["By r²SCAN+rVV10 at 250 °C its product mostly falls back, so its rate rests on the assumed further step, and would be higher if that is quicker.", "Its reaction energy is that of a lower form of the product, to which no way was calculated."]}}, "log10_rate_of_the_fastest_reaction_per_site_per_second": {"r²SCAN+rVV10": [-3.4, -3.8, -5.5], "rev-vdW-DF2": [-4.3, -5.5, -6.9], "optB88-vdW": [-0.3, -2.2, -4.2], "HSE06-D3(BJ)": [-2.8, -4.1, -5.8], "ωB97M-V": [-3.0, -3.0]}, "other_reactions": [{"equation": "Ru(tmm)(CO)₃ → Ru(tmm)(CO)₂* + CO", "doubts": ["Some of these results are doubtful; see the notes after them."], "r²SCAN+rVV10": {"top_eV": 1.03, "reaction_energy_with_the_by_product_in_the_gas_eV": 0.93}, "notes_on_the_results": {"doubts": ["Its saddle is very loose, or another motion's."]}}]}}, "co_reactant_on_the_clean_surface": {"Cl-covered Cu": {"whole_molecule": {"held_by": "no bond or hydrogen bond, going by distances", "shortest_distances_Å": {"its H to the face's Cl": 3.23}, "bader_charge_of_the_bound_molecule_e": 0.0, "binding_energy_eV": {"r²SCAN+rVV10": -0.04, "rev-vdW-DF2": -0.05, "optB88-vdW": -0.07, "spread": "0.03 eV"}, "vibrations": "calculated", "desorption": {"log10_prefactor_per_second_at_250_C": 11.5, "log10_rate_constant_per_second": {"r²SCAN+rVV10": [12.1, 12.0, 11.9], "rev-vdW-DF2": [12.0, 11.9, 11.9], "optB88-vdW": [11.8, 11.8, 11.7], "spread": [0.3, 0.2, 0.2]}}}, "fastest_reaction_by_r²SCAN+rVV10_at_250_C": {"equation": "Cl* + H₂ → H* + HCl", "sort": "condensation of its H–H with the face's Cl", "lengths_at_its_top_Å": {"H–H, parting": 1.17, "H–Cl, forming": 1.44, "H–Cu, forming": 1.67}, "barrier_eV": {"r²SCAN+rVV10": 1.37, "rev-vdW-DF2": 1.36, "optB88-vdW": 1.43, "spread": "0.07 eV (5%)"}, "top_eV": {"r²SCAN+rVV10": 1.32, "rev-vdW-DF2": 1.31, "optB88-vdW": 1.36, "spread": "0.05 eV (4%)"}, "reaction_energy_with_the_by_product_in_the_gas_eV": {"r²SCAN+rVV10": 1.08, "rev-vdW-DF2": 0.94, "optB88-vdW": 1.01, "spread": "0.14 eV (13%)"}, "desorption_barrier_of_the_by_product_eV": {"r²SCAN+rVV10": 0.18, "rev-vdW-DF2": 0.15, "optB88-vdW": 0.2, "spread": "0.05 eV (28%)"}, "vibrations": "calculated", "log10_prefactor_per_second_at_250_C": 9.0}, "log10_rate_of_the_fastest_reaction_per_site_per_second": {"r²SCAN+rVV10": [-12.0, -9.1, -7.1], "rev-vdW-DF2": [-11.9, -6.9], "optB88-vdW": [-12.5, -9.4, -7.3]}, "other_reactions": [{"equation": "H₂ → H* + H*, on the face's metal atoms", "doubts": ["Some of these results are doubtful; see the notes after them."], "r²SCAN+rVV10": {"top_eV": 1.57, "reaction_energy_eV": 0.03}, "notes_on_the_results": {"doubts": ["Its reaction energy is that of a lower form of the product, to which no way was calculated."]}}]}}, "comparison": {"about": "These are calculated steps on ideal slabs, and no forecast of whether or where a film grows, even where the methods agree. A rule that we built on such steps called 22 of 50 published cases of selective deposition rightly (44%), where always saying “no selectivity” gets 25. What follows comes from the same states as the rates above. The precursor's uptake is how often an empty site gains it for at least a second. Where the bound molecule stays that long, every collision is assumed to count, less any that a calculated saddle before that state turns back. Otherwise it's the collisions times the chance of its likeliest reaction that leaves its central atom there. It has a range where a product can fall back or carry that atom off, or where the whole molecule, if it ignored its neighbours, would fill most sites but leaves within a second, as the further step that uses that state up takes a second or no time. Where r²SCAN+rVV10 has a by-product leave within that second, its calculated exit is the further step, and gives no range.", "log10_of_the_precursor's_uptake_on_Cl-covered Cu_over_that_on_SiO₂": {"r²SCAN+rVV10": [-17.6, -13.1, "-11.3 to -8.7"], "rev-vdW-DF2": [-15.7, "-12.4 to -10.6", "-10.1 to -6.6"], "optB88-vdW": [-15.1, "-11.9 to -10.2", "-9.7 to -6.2"], "spread": [2.5, 2.9, 2.5]}, "at_250_C": "By r²SCAN+rVV10, on Cl-covered Cu the precursor is taken up by reacting (Ru(tmm)(CO)₃ → Ru(tmm)(CO)₂* + CO*, and then CO leaves to the gas), at under 10^-10 s⁻¹. On Cl-covered Cu part of that reaction's way has no calculated top, so the rate may be too high. On SiO₂ the precursor is taken up by reacting (O–H* + Ru(tmm)(CO)₃ → O–Ru(CO)₃(tmm·H)*), at about 10^-4 s⁻¹. Its calculated uptake is at least tenfold faster on SiO₂ by all 3 methods."}, "run_times": {"about": "Measured hours of all the calculations that this pair draws on, most of which other records share. A card is a GPU.", "programs": ["dft", "dft", "PET-MAD-S 1.6.0", "dft-python", "simple-dftd3 1.7"], "r²SCAN+rVV10": {"core_hours": 1224.15, "card_hours": 0.11}, "rev-vdW-DF2": {"core_hours": 64.96}, "optB88-vdW": {"core_hours": 86.36}, "HSE06-D3(BJ)": {"core_hours": 5.19, "card_hours": 0.09}, "ωB97M-V": {"core_hours": 29.33, "card_hours": 0.23}, "searches, and other runs": {"core_hours": 338.89, "card_hours": 0.19}}}